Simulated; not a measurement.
{"series": "Guests put into the same voids of amorphous Ta₂N, in which only the guest changes", "guest": "B", "host": "amorphous Ta₂N", "what": "One extra B atom, put in turn into each cell's roomiest void and the roomiest that lies 4.5 Å or more from that, and the lowest way that was found out of the place in which it comes to rest. That can be the site of a host atom, which it has pushed away. These are single hops, often uphill or with neighbours moving too, and not a path across the film.", "method": "Plane-wave PAW DFT in our DFT code, in neutral cells at the host's own lattice, with a Gaussian smearing of 0.1 eV and no vibrational terms. r²SCAN relaxed the atoms to about 0.025 eV/Å, and ran climbing-image elastic bands to 0.06, at the one k-point (¼, ¼, ¼) and without the program's default test that a top has only one unstable direction. Its energies are single points with a search for lower electronic states, on a shifted 2×2×2 mesh, with a smooth cutoff centred on 510 eV, and are extrapolated to no smearing. PBEsol and RPBE have the same structures, scaled to the host's volume in that functional, with no relaxation or search of their own, so a very low barrier can come out negative. They start from r²SCAN's state, or for a foreign guest from V to Ni afresh, with a moment on it.", "search": "The learned potential PET-MAD-S 1.6 let the guest fall, up to six times, to any lower state that it found within 2 Å or behind a barrier under 0.3 eV. It then pulled it in up to 16 directions until it rested in a well 2 Å or more away, and relaxed up to six of those paths. r²SCAN ran up to four of the lowest. From r²SCAN's start, another learned potential then made bands to up to 32 points around the guest, and r²SCAN ran up to three of the lowest. Where r²SCAN met a lower start, both searches proposed again from there, for up to six rounds in all. r²SCAN's lowest band from the last start that moves the guest 1.8 Å or more is given, with any that ends in a well preferred.", "definitions": "The solution energy is the cell's with the guest, less the host's and that of an atom of the guest's element. Where the host relaxed to a lower state once the guest was taken out, that state is the reference (host_settled_by_eV). The barrier is the path's top over its start, and the top over the element is the sum of those two. Any settling of the glass along the path counts in its top and end. Where the guest's resting place includes the chief moves of a still lower state, which the same cell reached once a guest was taken out in another run, that one is the reference (host_settled_in_another_run_by_eV). An element's reference is its crystal, relaxed in each functional: α-rhombohedral B. A rate is (kT/h) exp(−barrier/kT), with that prefactor assumed, for a guest that is already at the start. It ignores the hop back, and so is no rate of diffusion. Neighbours lie within 0.45 Å of the sum of the two covalent radii. Charges and volumes are Bader's, and are null where the program warned of unstable basins at or beside the guest, and for Be, whose charges proved erratic. Moments are Hirshfeld's, and in a host that is otherwise no magnet a small one on the cell alone may be an artefact. atoms_near lists those within 3.6 Å of the guest, by their x, y and z from it in Å. band is at the one k-point, and gives each image's distance of the guest from its start in Å, and its energy in eV. Of the other bands, an unfinished one was usually stopped as too high, so its top is no saddle, and one to no well ends under 0.05 eV below its top. band's_warnings are the program's own codes. estimated_change_at_a_relaxed_volume_eV comes from the pressures and the bulk modulus, and isn't included in any value.", "lab_check": "This missed its check. It rests on three loose measurements of Cu's activation energy, with a mark of 25% on average. The last probably includes the energy of solution, and our mean top over the element is 58% under it. We found no value that we could use for amorphous Ta–N, Ta–Si–N, Ti–Si–N, W–N or a carbide. In 32 scored cases in metallic glasses the same barrier was on average 53% off, and too low in all. So these single hops' barriers and rates shouldn't be taken for those of long-range diffusion. No solution energy was checked.", "known_errors": "Sites differ, so in nitrides and carbides a case's mean solution energy has a standard error of about 0.24 eV (34% of its typical size), and its mean barrier one of 0.23 eV (18%). In other hosts those are 0.16 eV (26%) and 0.18 eV (16%). A missed path leaves a barrier too high, and a missed site leaves a solution energy too high and usually its barrier too low. A settling of the glass that no run exposed counts as binding, and leaves a solution energy too low. The later rounds of the search lowered the first round's top by over 0.1 eV in 161 of 791 voids. In 5% of hops the motion across the top is chiefly the host's, so the barrier of the guest's own step may differ. In 15 cases, a search twice as hard from another seed moved 90 solution energies by a mean of 0.24 eV (31% of their mean size): 22 down and 14 up by over 0.1 eV, and at worst by 2.0. It moved 88 barriers by a mean of 0.29 eV (22% of their mean size): 22 down and 24 up by over 0.1 eV, and at worst by 2.5. It moved those 15 cases' mean barriers by a mean of 0.16 eV (12% of their mean size). Going from the one k-point to the mesh moved 1309 barriers of voids and vacancies by a mean of 0.05 eV (5% of their mean size), and a 3×3×3 mesh then moved 16 voids' barriers by a mean of 0.02 eV (1% of their mean size). VASP's r²SCAN, on the same structures, differed from 23 barriers by a mean of 0.005 eV (0.5% of their mean size). The test of a top's order left 13 voids' barriers unchanged, 12 of them in metallic glasses. Three more, in trial cells of nitrides, gave no comparison, as the repeat found a lower start. No larger cell was tried.", "the_host": {"cells": "3 periodic cells with no surface, chosen from four or five for a low energy and no strong Bragg peak, though so small a cell can be partly ordered or demixed. Learned potentials quenched them from the melt (NEP89, under 1 GPa, at about 600 K/ps; PET-MAD-S 1.6 at about 3000 K/ps), with springs to keep hot anions from pairing. The learned PET-MAD-S 1.6 annealed each briefly and kept whichever of 460 or more local disturbances, swaps of unlike atoms among them, lowered it, and r²SCAN relaxed it to about zero stress. Such a glass can still settle further, and a deposited film can be more porous, less pure or crystalline.", "atoms_in_a_cell": {"N": 36, "Ta": 72}, "in_r²SCAN_without_spin": {"density_g_cm3": 14.87, "one_cell's_rough_bulk_modulus_GPa": 240, "states_at_the_Fermi_level_per_eV_and_atom": 0.42, "mean_Bader_charges_e": {"N": -1.76, "Ta": 0.88}}}, "over_the_voids": {"solution_energy_eV": {"count": 6, "mean": {"r²SCAN": -0.43, "PBEsol": -0.47, "RPBE": -0.34}, "r²SCAN's_range": [-1.65, 0.56], "r²SCAN's_standard_error": 0.32, "methods'_agreement_beyond_0.05_eV": {"on_each_member's_sign": {"agree": 4, "disagree": 0, "too_close_to_tell": 2}, "on_each_pair's_order": {"agree": 14, "disagree": 0, "too_close_to_tell": 1}}}, "barrier_eV": {"count": 6, "mean": {"r²SCAN": 1.26, "PBEsol": 1.24, "RPBE": 1.14}, "r²SCAN's_range": [0.53, 2.48], "r²SCAN's_standard_error": 0.3, "methods'_agreement_beyond_0.05_eV": {"on_each_member's_sign": {"agree": 6, "disagree": 0}, "on_each_pair's_order": {"agree": 13, "disagree": 1, "too_close_to_tell": 1}}}, "top_over_the_element_eV": {"count": 6, "mean": {"r²SCAN": 0.84, "PBEsol": 0.77, "RPBE": 0.8}, "r²SCAN's_range": [0.19], "r²SCAN's_standard_error": 0.19, "methods'_agreement_beyond_0.05_eV": {"on_each_member's_sign": {"agree": 5, "disagree": 0, "too_close_to_tell": 1}, "on_each_pair's_order": {"agree": 14, "disagree": 0, "too_close_to_tell": 1}}}}, "voids": [{"cell": 1, "solution_energy_eV": {"PBEsol": -0.78, "RPBE": -0.54}, "barrier_eV": {"r²SCAN": 0.86, "PBEsol": 0.77, "RPBE": 0.72}, "top_over_the_element_eV": {"r²SCAN": 0.19, "RPBE": 0.18}, "end_over_start_eV": {"r²SCAN": 0.59, "PBEsol": 0.64, "RPBE": 0.47}, "log10_of_the_hop's_rate_per_s": {"100 °C": {"r²SCAN": 1.2, "PBEsol": 2.5, "RPBE": 3.2, "spread": 2.0}, "400 °C": {"r²SCAN": 6.7, "PBEsol": 7.4, "RPBE": 7.8, "spread": 1.1}}, "host_settled_by_eV": {"r²SCAN": 0.3}, "in_r²SCAN": {"start's_distance_from_the_void_Å": 0.9, "at_the_start": {"neighbours": {"Ta": {"count": 6, "shortest_Å": 2.35, "mean_Å": 2.48}}, "charge_e": -1.3, "volume_Å³": 13.8, "moment_μB": 0.0, "atoms_near": "Ta 1.47 -1.59 -0.93; Ta -0.98 -0.02 2.19; Ta 2.03 0.17 1.31; Ta -1.53 -1.90 -0.22; Ta 0.40 2.33 0.71; Ta -0.69 -0.73 -2.59; N -2.69 -0.46 0.96; N 1.40 -0.19 -2.55; N 0.72 1.28 2.55; Ta 0.67 -2.30 1.91; Ta 0.92 1.83 -2.34; N 0.26 -3.14 0.06; Ta -2.52 1.82 0.77; N -1.16 1.32 -2.92; N -1.49 3.15 -0.32"}, "host_atoms_displaced_over_1_Å_at_the_start": {"N": 1}, "rise_in_the_cell's_pressure_on_insertion_GPa": -0.12, "estimated_change_at_a_relaxed_volume_eV": {"solution_energy": 0.0, "barrier": 0.0}, "at_the_top": {"neighbours": {"Ta": {"count": 5, "shortest_Å": 2.17, "mean_Å": 2.37}}, "charge_e": -1.13, "volume_Å³": 12.9, "moment_μB": 0.0, "atoms_near": "Ta 1.12 -0.53 1.79; Ta -0.55 1.77 1.17; Ta -0.11 1.32 -1.92; Ta 0.42 -2.26 -0.47; N 0.39 -0.84 -2.20; N 0.42 2.68 -0.43; Ta 2.33 1.54 0.04; N -0.23 0.62 2.95; Ta -1.66 -1.34 -2.22; Ta 2.45 -0.53 -1.90; Ta -1.92 -0.66 2.56; N -2.16 0.68 -2.47; N 2.74 -2.06 -0.55; N -2.46 2.52 0.09"}, "moving_most_across_the_top": "the guest", "at_the_end": {"neighbours": {"Ta": {"count": 7, "shortest_Å": 2.13, "mean_Å": 2.44}}, "charge_e": -1.47, "volume_Å³": 12.6, "moment_μB": 0.0}, "jump_Å": 2.38, "neighbours_left_behind": 3, "other_atoms_that_moved_over_1_Å": [], "band": [[0.0, 0.0], [0.1, 0.02], [0.4, 0.11], [0.8, 0.61], [1.2], [1.7, 0.69], [2.0, 0.58], [2.1, 0.6], [2.4, 0.58]], "band's_warnings": ["neb_end_point"], "other_bands'_tops_eV": ["1.48", "1.47 (unfinished)", "1.61 (unfinished)"], "moved_with_spin": false, "rise_in_the_cell's_pressure_from_start_to_top_GPa": 0.21}}, {"cell": 1, "solution_energy_eV": {"PBEsol": 0.05, "RPBE": 0.13}, "barrier_eV": {"r²SCAN": 0.64, "PBEsol": 0.57, "RPBE": 0.55}, "top_over_the_element_eV": {"r²SCAN": 0.65, "PBEsol": 0.61, "RPBE": 0.68}, "end_over_start_eV": {"r²SCAN": -0.15, "PBEsol": -0.26, "RPBE": -0.27}, "log10_of_the_hop's_rate_per_s": {"100 °C": {"r²SCAN": 4.2, "PBEsol": 5.2, "RPBE": 5.5, "spread": 1.3}, "400 °C": {"r²SCAN": 8.3, "PBEsol": 8.9, "RPBE": 9.0, "spread": 0.7}}, "in_r²SCAN": {"start's_distance_from_the_void_Å": 1.0, "at_the_start": {"neighbours": {"Ta": {"count": 7, "shortest_Å": 2.18, "mean_Å": 2.5}}, "charge_e": -1.32, "volume_Å³": 12.6, "moment_μB": 0.0}, "host_atoms_displaced_over_1_Å_at_the_start": {}, "rise_in_the_cell's_pressure_on_insertion_GPa": 0.43, "estimated_change_at_a_relaxed_volume_eV": {"solution_energy": 0.0, "barrier": -0.01}, "at_the_top": {"neighbours": {"Ta": {"count": 5, "shortest_Å": 2.21, "mean_Å": 2.46}}, "charge_e": -0.88, "volume_Å³": 12.6, "moment_μB": 0.0}, "moving_most_across_the_top": "the guest", "at_the_end": {"neighbours": {"Ta": {"count": 6, "shortest_Å": 2.16, "mean_Å": 2.32}}, "charge_e": -1.33, "volume_Å³": 11.2, "moment_μB": 0.0}, "jump_Å": 3.13, "neighbours_left_behind": 5, "other_atoms_that_moved_over_1_Å": [], "band": [[0.0, 0.0], [0.3, 0.45], [0.9, 0.74], [1.5, 0.15], [1.7, 0.22], [2.2, -0.28], [2.3, -0.18], [2.5, -0.16], [2.8, -0.25], [2.9, 0.12], [3.1, 0.01]], "band's_warnings": ["neb_end_point"], "other_bands'_tops_eV": ["0.74", "0.74", "1.40 (unfinished)", "1.60 (unfinished)"], "moved_with_spin": false, "rise_in_the_cell's_pressure_from_start_to_top_GPa": 0.25}}, {"cell": 2, "solution_energy_eV": {"r²SCAN": -1.65, "PBEsol": -1.65, "RPBE": -1.49}, "barrier_eV": {"r²SCAN": 2.48, "PBEsol": 2.54, "RPBE": 2.23}, "top_over_the_element_eV": {"r²SCAN": 0.83, "PBEsol": 0.89, "RPBE": 0.73}, "end_over_start_eV": {"r²SCAN": 2.24, "PBEsol": 2.24, "RPBE": 2.01}, "log10_of_the_hop's_rate_per_s": {"100 °C": {"r²SCAN": -20.6, "PBEsol": -21.5, "RPBE": -17.2, "spread": 4.3}, "400 °C": {"r²SCAN": -5.4, "PBEsol": -5.9, "RPBE": -3.5, "spread": 2.4}}, "in_r²SCAN": {"start's_distance_from_the_void_Å": 0.3, "at_the_start": {"neighbours": {"Ta": {"count": 7, "shortest_Å": 2.3, "mean_Å": 2.4}}, "charge_e": -1.59, "volume_Å³": 12.6, "moment_μB": 0.0, "atoms_near": "Ta -1.93 -0.56 1.12; Ta 2.10 0.94 -0.36; Ta 0.78 -0.64 2.13; Ta 0.01 2.02 1.37; Ta -1.21 -1.28 -1.69; Ta -1.57 1.69 -0.85; Ta 1.69 -1.78 -0.45; N -0.98 0.62 -2.67; N 2.05 1.11 1.84; N -1.99 -2.42 0.10; N 1.26 3.01 0.08; Ta 1.17 0.03 -3.15; N 1.75 1.79 -2.30"}, "host_atoms_displaced_over_1_Å_at_the_start": {}, "rise_in_the_cell's_pressure_on_insertion_GPa": 0.39, "estimated_change_at_a_relaxed_volume_eV": {"solution_energy": 0.0, "barrier": -0.09}, "at_the_top": {"neighbours": {"Ta": {"count": 5, "shortest_Å": 2.15, "mean_Å": 2.34}}, "charge_e": -1.38, "volume_Å³": 13.0, "moment_μB": 0.0}, "moving_most_across_the_top": "the guest", "at_the_end": {"neighbours": {"Ta": {"count": 8, "shortest_Å": 2.32, "mean_Å": 2.52}}, "charge_e": -1.37, "volume_Å³": 12.2, "moment_μB": 0.0}, "jump_Å": 2.36, "neighbours_left_behind": 3, "other_atoms_that_moved_over_1_Å": ["Ta 1.7", "Ta 1.1", "Ta 1.0"], "band": [[0.0, 0.0], [0.1, 0.7], [0.1, 1.17], [0.1, 1.22], [0.6, 1.94], [1.3, 2.38], [1.8, 2.25], [2.1, 2.08], [2.3, 2.2], [2.4, 2.18]], "band's_warnings": ["neb_end_point"], "other_bands'_tops_eV": ["2.38", "2.38", "2.60 (unfinished)", "2.62 (unfinished)", "3.11 (unfinished)"], "moved_with_spin": false, "rise_in_the_cell's_pressure_from_start_to_top_GPa": 1.75}}, {"cell": 2, "doubts": ["Some of these results are doubtful; see the notes after them."], "solution_energy_eV": {"r²SCAN": 0.56, "PBEsol": 0.43, "RPBE": 0.56}, "barrier_eV": {"r²SCAN": 0.53, "PBEsol": 0.56, "RPBE": 0.45}, "top_over_the_element_eV": {"r²SCAN": 1.09, "PBEsol": 0.99, "RPBE": 1.01}, "end_over_start_eV": {"r²SCAN": 0.5, "PBEsol": 0.57, "RPBE": 0.41}, "log10_of_the_hop's_rate_per_s": {"100 °C": {"r²SCAN": 5.8, "PBEsol": 5.3, "RPBE": 6.8, "spread": 1.5}, "400 °C": {"r²SCAN": 9.2, "PBEsol": 9.0, "RPBE": 9.8, "spread": 0.8}}, "in_r²SCAN": {"start's_distance_from_the_void_Å": 0.8, "at_the_start": {"neighbours": {"N": {"count": 2, "shortest_Å": 1.45, "mean_Å": 1.45}, "Ta": {"count": 5, "shortest_Å": 2.18, "mean_Å": 2.53}}, "charge_e": 1.12, "volume_Å³": 4.8, "moment_μB": 0.0, "atoms_near": "N 0.67 1.13 0.62; N -0.09 -1.44 0.19; Ta -0.41 1.59 -1.43; Ta -2.02 -1.03 -0.82; Ta 0.78 -1.30 -1.97; N 2.36 -0.70 -0.74; Ta -1.24 -0.98 2.07; N -0.93 -0.35 -2.67; N -2.78 -0.13 0.96; Ta 1.86 -2.20 0.69; Ta 2.91 0.72 0.69; Ta 1.05 1.08 2.85; N -2.23 2.41 0.27; N -1.03 0.90 3.12; Ta 1.82 2.97 -0.26"}, "host_atoms_displaced_over_1_Å_at_the_start": {}, "rise_in_the_cell's_pressure_on_insertion_GPa": 0.9, "estimated_change_at_a_relaxed_volume_eV": {"solution_energy": -0.02, "barrier": -0.01}, "at_the_top": {"neighbours": {"N": {"count": 1, "shortest_Å": 1.49, "mean_Å": 1.49}, "Ta": {"count": 6, "shortest_Å": 2.15, "mean_Å": 2.33}}, "charge_e": -0.43, "volume_Å³": 8.0, "moment_μB": 0.0}, "moving_most_across_the_top": "Ta, 3.6 Å from the guest", "at_the_end": {"neighbours": {"N": {"count": 1, "shortest_Å": 1.48, "mean_Å": 1.48}, "Ta": {"count": 6, "shortest_Å": 2.15, "mean_Å": 2.31}}, "charge_e": -0.46, "volume_Å³": 8.0, "moment_μB": 0.0}, "jump_Å": 2.22, "neighbours_left_behind": 4, "other_atoms_that_moved_over_1_Å": [], "band": [[0.0, 0.0], [0.4, 0.37], [0.9, 0.24], [1.1, 0.16], [1.3, 0.49], [1.6, 0.55], [1.9, 0.64], [2.1], [2.2, 0.6]], "other_bands'_tops_eV": ["0.77", "1.20", "0.69 (to no well)", "0.92 (unfinished)", "1.23 (unfinished)", "1.47 (unfinished)"], "moved_with_spin": false, "rise_in_the_cell's_pressure_from_start_to_top_GPa": 0.23}, "notes_on_the_results": {"doubts": ["The end lies under 0.05 eV below the top, on the band or in the single points, so the guest may fall straight back."]}}, {"cell": 3, "solution_energy_eV": {"PBEsol": -0.94, "RPBE": -0.71}, "barrier_eV": {"PBEsol": 1.7, "RPBE": 1.39}, "top_over_the_element_eV": {"PBEsol": 0.75, "RPBE": 0.68}, "end_over_start_eV": {"PBEsol": 1.52, "RPBE": 1.23}, "log10_of_the_hop's_rate_per_s": {"100 °C": {"r²SCAN": -7.5, "PBEsol": -10.0, "RPBE": -5.8, "spread": 4.2}, "400 °C": {"r²SCAN": 1.8, "PBEsol": 0.5, "RPBE": 2.8, "spread": 2.3}}, "in_r²SCAN": {"start's_distance_from_the_void_Å": 0.8, "at_the_start": {"neighbours": {"Ta": {"count": 5, "shortest_Å": 2.29, "mean_Å": 2.44}}, "charge_e": -1.31, "volume_Å³": 14.1, "moment_μB": 0.0, "atoms_near": "Ta -1.56 -1.08 1.29; Ta 0.19 -2.17 -0.73; Ta -0.60 1.82 1.27; Ta -1.09 0.25 -2.07; N 2.37 -0.75 1.45; Ta 1.95 0.08 -2.20; N 2.31 1.73 -0.81; N -2.32 0.84 1.81; Ta 0.61 2.62 -1.55; Ta 1.04 -2.28 2.00; Ta 1.26 0.22 3.09; N -1.83 -2.85 -0.25; N 1.91 -2.10 -1.96; N -0.72 3.38 0.01; N 1.21 2.46 2.21; Ta 3.41 0.71 0.53; N 0.42 1.30 -3.27"}, "host_atoms_displaced_over_1_Å_at_the_start": {}, "rise_in_the_cell's_pressure_on_insertion_GPa": 0.23, "estimated_change_at_a_relaxed_volume_eV": {"solution_energy": 0.0, "barrier": -0.04}, "at_the_top": {"neighbours": {"Ta": {"count": 5, "shortest_Å": 2.07, "mean_Å": 2.25}}, "charge_e": -1.3, "volume_Å³": 12.0, "moment_μB": 0.0, "atoms_near": "Ta -1.61 -1.00 -0.83; Ta 1.56 0.71 1.17; Ta 1.16 -1.88 -0.07; Ta -0.50 2.09 -0.69; N -2.30 1.15 -0.27; Ta -1.76 0.97 1.71; N 2.52 -0.40 -0.70; N -0.91 -2.63 0.51; Ta -1.15 -1.57 2.36; N 1.33 2.80 0.22; Ta 0.10 -1.72 -2.98"}, "moving_most_across_the_top": "the guest", "at_the_end": {"neighbours": {"Ta": {"count": 6, "shortest_Å": 2.09, "mean_Å": 2.3}}, "charge_e": -1.45, "volume_Å³": 11.8, "moment_μB": 0.0}, "jump_Å": 2.54, "neighbours_left_behind": 3, "other_atoms_that_moved_over_1_Å": [], "band": [[0.0, 0.0], [0.3, 0.02], [0.8, 0.26], [1.3, 0.58], [1.7, 1.19], [2.1, 1.47], [2.5, 1.39]], "other_bands'_tops_eV": ["1.47", "1.48", "1.20 (to no well)", "1.79 (unfinished)", "2.12 (unfinished)"], "moved_with_spin": false, "rise_in_the_cell's_pressure_from_start_to_top_GPa": 1.09}}, {"cell": 3, "took_the_site_of_a_host_atom": "N", "solution_energy_eV": {"PBEsol": 0.05, "RPBE": 0.02}, "barrier_eV": {"r²SCAN": 1.57, "PBEsol": 1.31}, "top_over_the_element_eV": {"PBEsol": 1.36, "RPBE": 1.53}, "end_over_start_eV": {"r²SCAN": 1.5, "PBEsol": 1.25, "RPBE": 1.43}, "log10_of_the_hop's_rate_per_s": {"100 °C": {"r²SCAN": -8.3, "PBEsol": -4.8, "RPBE": -7.5, "spread": 3.5}, "400 °C": {"r²SCAN": 1.4, "PBEsol": 3.4, "RPBE": 1.8, "spread": 2.0}}, "host_settled_in_another_run_by_eV": {"r²SCAN": 1.21}, "in_r²SCAN": {"start's_distance_from_the_void_Å": 2.1, "at_the_start": {"neighbours": {"N": {"count": 1, "shortest_Å": 1.54, "mean_Å": 1.54}, "Ta": {"count": 6, "shortest_Å": 2.2, "mean_Å": 2.3}}, "charge_e": -0.66, "volume_Å³": 9.8, "moment_μB": 0.0, "atoms_near": "N -1.20 -0.21 0.95; Ta 0.67 1.16 -1.75; Ta 0.69 0.76 1.95; Ta -1.88 -0.43 -1.24; Ta 0.03 -2.15 0.86; Ta 2.28 -0.70 -0.09; Ta -1.47 1.89 0.31; N 1.92 -0.66 -2.11; N -1.60 -2.54 -0.61; N 0.45 -1.39 2.71; N 2.80 0.29 1.63; N -1.02 1.99 2.52"}, "host_atoms_displaced_over_1_Å_at_the_start": {"N": 2}, "rise_in_the_cell's_pressure_on_insertion_GPa": 1.05, "estimated_change_at_a_relaxed_volume_eV": {"solution_energy": -0.02, "barrier": 0.02}, "at_the_top": {"neighbours": {"N": {"count": 2, "shortest_Å": 1.54, "mean_Å": 1.71}, "Ta": {"count": 7, "shortest_Å": 2.36, "mean_Å": 2.54}}, "charge_e": 0.17, "volume_Å³": 7.9, "moment_μB": 0.0, "atoms_near": "N 1.23 0.74 -0.54; N 0.09 -1.45 -1.21; Ta 0.03 0.70 -2.25; Ta -0.52 -0.65 2.25; Ta 1.87 0.61 1.46; Ta -2.32 0.96 0.23; Ta 0.13 2.53 0.08; N -2.21 -1.20 0.98; Ta 2.24 -1.14 -1.00; Ta -1.98 -1.26 -1.56; N 0.42 -2.52 1.59; N -1.65 1.24 2.38; Ta -1.33 -3.08 0.62"}, "moving_most_across_the_top": "N, 1.9 Å from the guest", "at_the_end": {"neighbours": {"N": {"count": 2, "shortest_Å": 1.56, "mean_Å": 1.57}, "Ta": {"count": 7, "shortest_Å": 2.37, "mean_Å": 2.56}}, "charge_e": 0.51, "volume_Å³": 6.8, "moment_μB": 0.0}, "jump_Å": 2.18, "neighbours_left_behind": 3, "other_atoms_that_moved_over_1_Å": [], "band": [[0.0, 0.0], [0.4, 0.54], [0.9, 1.33], [1.4, 1.0], [1.7, 1.01], [2.1, 1.49], [2.2, 1.41]], "other_bands'_tops_eV": ["1.49", "2.04 (unfinished)", "2.04 (unfinished)", "2.09 (unfinished)", "2.09 (unfinished)"], "moved_with_spin": false, "rise_in_the_cell's_pressure_from_start_to_top_GPa": -0.8}}], "run_times": ["a search for paths on the learned potential PET-MAD-S 1.6 (109 atoms): 4,390 s on 16 vCPUs (AMD EPYC).", "r²SCAN relaxations and elastic bands in our DFT code, for a guest in a void, 12 runs (109 atoms): 53 to 124 s each on one H200.", "searches for saddles and their ends with a learned potential, and not DFT, 6 runs (109 atoms): 75 to 136 s each on one shared H100.", "searches for lower electronic states, and single points in r²SCAN, PBEsol and RPBE, in our DFT code, 9 runs (108 to 109 atoms): 46 to 146 s each on one H200.", "a search for paths on the learned potential PET-MAD-S 1.6 (109 atoms): 1,741 s on 4 vCPUs (AMD EPYC).", "r²SCAN relaxations and elastic bands in our DFT code, for a guest in a void (109 atoms): 106 s on one H100.", "searches for lower electronic states, and single points in r²SCAN, PBEsol and RPBE, in our DFT code, 2 runs (108 to 109 atoms): 56 to 156 s each on one H100.", "r²SCAN relaxation of an element's crystal in our DFT code (12 atoms): 8 s on 8 vCPUs (AMD EPYC).", "PBEsol relaxation of an element's crystal in our DFT code (12 atoms): 7 s on 8 vCPUs (AMD EPYC).", "RPBE relaxation of an element's crystal in our DFT code (12 atoms): 7 s on 8 vCPUs (AMD EPYC)."]}